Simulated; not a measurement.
{"formula": "TbPO4", "space_group": "I4_1/amd", "property": "how the gap and the moments change with volume and pressure", "method": {"name": "a calculation under pressure, starting from the crystal as relaxed in r²SCAN+rVV10", "program": "our DFT code", "run_in": "r²SCAN+rVV10", "as_run": ["Our DFT code calculated the response to pressure, in r²SCAN+rVV10."], "in_general": "The crystal is held at 2% less and more volume, or 1% if its gap is narrow, with its shape and atoms relaxed, in the ground state's own method and magnetic order. The gap is that method's own, and not a hybrid's. No slope counts where the two sides differ widely, as when another band edge or spin state takes over. Our DFT code or VASP gives each cell's forces, stress, moments and levels. Our DFT code relaxes the atoms, and our own scripts do so for VASP, whose stress they correct for its cutoff. They also choose the cells and take differences.", "caveats": ["Our PAW files hold the 4f electrons of Tb in the core, as those of a trivalent ion, so its 4f moments and levels are left out unless a method treats that shell by name."]}, "structure": {"origin_choice": 2, "cell": {"a": 6.896, "c": 6.036}, "sites": [["Tb", "4a", 0, 0.75, 0.125], ["P", "4b", 0, 0.25, 0.375], ["O", "16h", 0, 0.075, 0.2163]], "relaxed_in": "r²SCAN+rVV10", "starting_structure": "a measured one from the Crystallography Open Database"}, "values": {"gap's_slope_with_the_logarithm_of_the_volume_in_eV": -4.67, "gap's_slope_with_pressure_in_meV_per_GPa": 29.7, "least_direct_gap's_slope_with_the_logarithm_of_the_volume_in_eV": -7.87, "growth_of_the_moments_for_1%_more_volume_in_%": null, "bulk_modulus_under_hydrostatic_pressure_in_GPa": 157}, "notes_on_the_results": {"notes": ["Our DFT code calculated the response to pressure, in r²SCAN+rVV10.", "Under pressure: with 2% less and more volume (steps of 0.02 in ln V), and the shape and atoms relaxed, the pressure changes by +3.33 and −2.96 GPa, which is a bulk modulus of 157 GPa. Each 1% of volume changes a by 0.41% and c by 0.18%.", "The r²SCAN+rVV10 gap changes by +92 meV when squeezed and by −94 meV when stretched, so dE/d ln V is −4.67 eV and dE/dP is 29.7 meV per GPa.", "The least direct gap changes by +158 meV when squeezed and by −157 meV when stretched, so its dE/d ln V is −7.87 eV and its dE/dP is 50.1 meV per GPa."]}, "run_times": {"this_calculation": ["Our DFT code, r²SCAN+rVV10 relaxation in a fixed cell, 5 runs (12 atoms, 256 k-points): from 10 s (1 step) to 26 s (4 steps) on 16 vCPUs (AMD EPYC), summing to 85 s.", "Our DFT code, r²SCAN+rVV10 single point with band energies, 3 runs (12 atoms, 4×4×4 k-mesh, bands at 40 k-points): 11 to 12 s each on 4 vCPUs (AMD EPYC), summing to 34 s.", "Together these used 25 vCPU-minutes."]}}